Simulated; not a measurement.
{"formula": "HoB2", "space_group": "P6/mmm", "property": "relaxed structure and ground state", "method": {"name": "LAK", "program": "VASP 6.6.1", "in_general": "The crystal is relaxed with density functional theory in VASP, a plane-wave PAW code, using LAK, a meta-GGA functional, with spin. DFT starts from a learned potential's guess (PET-MAD or PET-OMat) where that lies near the starting structure, and from the starting structure too where the guess goes far. A few collinear magnetic orders are tried wherever a moment survives, and the relaxation keeps the starting symmetry unless such an order lowers it. All this is at 0 K, for perfectly ordered crystals, without zero-point energy, spin–orbit coupling, a Hubbard U or long-range dispersion forces. VASP gives the energies, forces and stresses, and our own optimiser moves the atoms and the cell, with the stress corrected for the finite cutoff.", "caveats": ["Holding 4f in the core can leave false steps in formation energy against La and Lu, which keep it in the valence. We haven't measured them in LAK. A frozen 4f shell overstates the lanthanides' contraction. In our r²SCAN tests against measured cells, insulators' volumes were typically 2% too large with Pr or Nd and 1 to 2% too small with Dy to Tm, against 0.5% too large with Y, La or Lu.", "Our PAW files hold the 4f electrons of Ho in the core, as those of a trivalent ion, so its 4f moments and levels are left out unless a method treats that shell by name."]}, "notes": ["Ho is calculated as trivalent, with its 4f electrons held in the core, so their moment and levels are left out.", "Holding 4f in the core can leave false steps in formation energy against La and Lu, which keep it in the valence. We haven't measured them in LAK. A frozen 4f shell overstates the lanthanides' contraction. In our r²SCAN tests against measured cells, insulators' volumes were typically 2% too large with Pr or Nd and 1 to 2% too small with Dy to Tm, against 0.5% too large with Y, La or Lu."], "values": {"volume_Å3_per_atom": 12.07, "density_g_per_cm3": 8.55, "formation_energy_eV_per_atom": -0.598, "band_gap_eV": 0.0, "magnetic_order_without_4f_moments": "none"}, "structure": {"cell": {"a": 3.297, "c": 3.849}, "sites": [["Ho", "1a", 0, 0, 0], ["B", "2d", "1/3", "2/3", 0.5]], "relaxed_in": "LAK", "starting_structure": "a measured one from the Crystallography Open Database", "before_relaxation": {"space_group": "P6/mmm", "cell": {"a": 3.281, "c": 3.813}, "sites": [["Ho", "1a", 0, 0, 0], ["B", "2d", "1/3", "2/3", 0.5]]}}, "measured": ["Measured at an unlisted temperature: a = 3.281 Å and c = 3.813 Å (Institute of Physics, Conference Series 37, 255, 1978; COD 1510717). The relaxed volume is 1.9% larger."], "notes_on_the_results": {"notes": ["Relaxed HoB₂: space group P6/mmm, 3 atoms in the primitive cell, 12.07 Å³ per atom, 8.55 g/cm³", "Neighbours: Ho has 12 B at 2.71 Å and 6 Ho at 3.30 Å. B has 3 B at 1.90 Å and 6 Ho at 2.71 Å.", "Formation energy: −0.598 eV per atom, from hcp Ho (space group P6_3/mmc, with weak ferromagnetic 5d moments in LAK) and α-rhombohedral B (space group R-3m).", "Magnetism: no moments. No lower state came from starting with parallel spins. Ho's 4f moment is left out, since its 4f electrons are held in the core.", "Band gap (LAK): none, so it is a metal. The density of states at the Fermi level, averaged over about 0.1 eV, is 0.27 per eV per atom."]}, "run_times": {"this_calculation": ["VASP, LAK single point, 3 runs (3 atoms, light settings): from 17 s (800 k-points) to 28 s (800 k-points, spin-polarised) on 4 vCPUs, summing to 64 s.", "The learned potential PET-OMat, finite-difference Hessian to precondition DFT's relaxation, 2 runs (3 atoms): 8 s each on 4 vCPUs (Intel Xeon).", "VASP, LAK relaxation, 2 runs (3 atoms, 3 steps): 53 s (648 k-points) and 1.9 min (3,584 k-points) on 4 vCPUs (AMD EPYC).", "VASP, LAK single point with band energies (3 atoms, 1,440 k-points, bands at 248 k-points): 61 s on 4 vCPUs (AMD EPYC).", "Together these used 21 vCPU-minutes."]}}